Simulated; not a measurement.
{"material": "amorphous Ti₀.₉Si₀.₁O₂ on GaN", "family": "amorphous insulators on GaN and silicon carbide", "design": {"channel": "GaN", "host": "Ti", "guest": "Si", "share": 0.1, "nitrogen": 0}, "what": "one periodic stack of amorphous Ti₀.₉Si₀.₁O₂ and GaN(0001), with two interfaces", "formula": "Ga120Ti33H18N120O83Si4", "method": "Quenched from the melt with the learned potential PET-MAD, and partly relaxed in r²SCAN with the channel's inner planes held. The barriers use this stack's line-up, HSE06 edges for the channel, and dielectric-dependent PBE0 edges for the vibrating glass. The channel is two mirrored halves, whose backs are capped with hydrogen and face each other across a gap.", "check_against_measurements": {"summary": "Barriers for holes were compared with 18 photoemission values from three groups, mostly of simple oxides on GaN. A change of insulator within one group's values was 0.63 eV off, against 1.03 eV for predicting no change, but among the metal oxides alone it was hardly better than predicting no change. Barriers for electrons failed the same check (1.6 eV off, no better than no change), and oxynitrides, the interface's own dipole and the other properties are unchecked.", "properties": {"barrier for holes": {"bar": "missed, with an error in a change of 0.63 eV, where 0.5 was allowed and predicting no change gives 1.03", "least_change_taken_as_resolved": "0.65 eV"}}, "failed": {"barrier for electrons": "an error in a change of 1.63 eV, against a bar of 0.50 and 1.60 for predicting no change"}}, "known_limit": "Against 12 measured cases on GaN and SiC, ten of this method's conduction edges were within about 0.8 eV, as often high as low. MgO's was about 3 eV too low, and that of an oxide of Al and Ti 1.5 eV too high. So a change in the barrier for electrons between insulators was no better than predicting none.", "caveats": ["By our own rule, a cell is partly crystallised if its cations' strongest Bragg peak is over half a perfect crystal's. Glassy ones have 0.15 to 0.4 of it, and some lie between.", "The hybrid's gaps of these glasses can miss those of real films by about 2 eV either way. Silica's is 9.9 eV against a measured 8.9 (Afanas'ev and Stesmans, 2000), and MgO's barriers on GaN are 2.3 eV for holes and 0.1 for electrons, against a measured 1.2 and 2.8 (Supardan and colleagues, 2019)."], "against_photoemission": "This very pair wasn't compared. In the check's TiO₂ on GaN, the insulator's conduction edge over the channel's valence edge is 0.53 eV above one group's measured value, and the barrier for holes is 0.34 eV above one group's measured value. This design may miss by another amount.", "quench_ps": 14.1, "partly_crystallised": false, "strongest_bragg_peak_of_the_cations": 0.392, "barriers_ev": {"electrons": 0.73, "holes": 1.116}, "r2scan_gap_at_one_k_point_ev": 2.228, "largest_force_left_ev_angstrom": 0.111, "structure_from_learned_potential": {"lattice_angstrom": [[9.567, 5.524, 0.0], [-9.567, 5.524, 0.0], [0.0, 0.0, 45.518]], "sites_fractional": [["Ga", 0.9946, 0.5011, 0.6173], ["Ga", 0.1652, 0.8373, 0.6171], ["Ga", 0.9891, 0.9937, 0.6187], ["Ga", 0.159, 0.3363, 0.617], ["Ga", 0.3313, 0.6688, 0.6147], ["Ga", 0.3272, 0.1687, 0.6151], ["Ga", 0.4899, 0.4976, 0.6144], ["Ga", 0.6605, 0.831, 0.6163], ["Ga", 0.4953, 0.005, 0.6157], ["Ga", 0.6615, 0.3353, 0.6139], ["Ga", 0.8281, 0.6654, 0.6151], ["Ga", 0.8269, 0.1675, 0.6154], ["N", 0.1627, 0.6685, 0.6034], ["N", 0.329, 0.0024, 0.6013], ["N", 0.1557, 0.1647, 0.6041], ["N", 0.3242, 0.4991, 0.6009], ["N", 0.4995, 0.8398, 0.6022], ["N", 0.4941, 0.3333, 0.6012], ["N", 0.6604, 0.6645, 0.6017], ["N", 0.8273, 0.9992, 0.6029], ["N", 0.6612, 0.1685, 0.6011], ["N", 0.8299, 0.5016, 0.6014], ["N", 0.9967, 0.8326, 0.6027], ["N", 0.9925, 0.3349, 0.6022], ["Ga", 0.1658, 0.6669, 0.5599], ["Ga", 0.333, 0.0002, 0.559], ["Ga", 0.1644, 0.1662, 0.5602], ["Ga", 0.3318, 0.4995, 0.5587], ["Ga", 0.5007, 0.8348, 0.5593], ["Ga", 0.4993, 0.3332, 0.5587], ["Ga", 0.666, 0.6664, 0.559], ["Ga", 0.8329, 0.9998, 0.5598], ["Ga", 0.666, 0.1665, 0.5588], ["Ga", 0.8335, 0.5004, 0.559], ["Ga", 0.0002, 0.8338, 0.5597], ["Ga", 0.9991, 0.3339, 0.5595], ["N", 0.0, 0.5, 0.5453], ["N", 0.1667, 0.8333, 0.5453], ["N", 0.0, 0.0, 0.5453], ["N", 0.1667, 0.3333, 0.5453], ["N", 0.3333, 0.6667, 0.5453], ["N", 0.3333, 0.1667, 0.5453], ["N", 0.5, 0.5, 0.5453], ["N", 0.6667, 0.8333, 0.5453], ["N", 0.5, 0.0, 0.5453], ["N", 0.6667, 0.3333, 0.5453], ["N", 0.8333, 0.6667, 0.5453], ["N", 0.8333, 0.1667, 0.5453], ["Ga", 0.0, 0.5, 0.5023], ["Ga", 0.1667, 0.8333, 0.5023], ["Ga", 0.0, 0.0, 0.5023], ["Ga", 0.1667, 0.3333, 0.5023], ["Ga", 0.3333, 0.6667, 0.5023], ["Ga", 0.3333, 0.1667, 0.5023], ["Ga", 0.5, 0.5, 0.5023], ["Ga", 0.6667, 0.8333, 0.5023], ["Ga", 0.5, 0.0, 0.5023], ["Ga", 0.6667, 0.3333, 0.5023], ["Ga", 0.8333, 0.6667, 0.5023], ["Ga", 0.8333, 0.1667, 0.5023], ["N", 0.1667, 0.6667, 0.4882], ["N", 0.3333, 1.0, 0.4882], ["N", 0.1667, 0.1667, 0.4882], ["N", 0.3333, 0.5, 0.4882], ["N", 0.5, 0.8333, 0.4882], ["N", 0.5, 0.3333, 0.4882], ["N", 0.6667, 0.6667, 0.4882], ["N", 0.8333, 1.0, 0.4882], ["N", 0.6667, 0.1667, 0.4882], ["N", 0.8333, 0.5, 0.4882], ["N", 0.0, 0.8333, 0.4882], ["N", 1.0, 0.3333, 0.4882], ["Ga", 0.1667, 0.6667, 0.4452], ["Ga", 0.3333, 1.0, 0.4452], ["Ga", 0.1667, 0.1667, 0.4452], ["Ga", 0.3333, 0.5, 0.4452], ["Ga", 0.5, 0.8333, 0.4452], ["Ga", 0.5, 0.3333, 0.4452], ["Ga", 0.6667, 0.6667, 0.4452], ["Ga", 0.8333, 1.0, 0.4452], ["Ga", 0.6667, 0.1667, 0.4452], ["Ga", 0.8333, 0.5, 0.4452], ["Ga", 0.0, 0.8333, 0.4452], ["Ga", 1.0, 0.3333, 0.4452], ["N", 0.0, 0.5, 0.4312], ["N", 0.1667, 0.8333, 0.4312], ["N", 0.0, 0.0, 0.4312], ["N", 0.1667, 0.3333, 0.4312], ["N", 0.3333, 0.6667, 0.4312], ["N", 0.3333, 0.1667, 0.4312], ["N", 0.5, 0.5, 0.4312], ["N", 0.6667, 0.8333, 0.4312], ["N", 0.5, 0.0, 0.4312], ["N", 0.6667, 0.3333, 0.4312], ["N", 0.8333, 0.6667, 0.4312], ["N", 0.8333, 0.1667, 0.4312], ["Ga", 0.0, 0.5, 0.3882], ["Ga", 0.1667, 0.8333, 0.3882], ["Ga", 0.0, 0.0, 0.3882], ["Ga", 0.1667, 0.3333, 0.3882], ["Ga", 0.3333, 0.6667, 0.3882], ["Ga", 0.3333, 0.1667, 0.3882], ["Ga", 0.5, 0.5, 0.3882], ["Ga", 0.6667, 0.8333, 0.3882], ["Ga", 0.5, 0.0, 0.3882], ["Ga", 0.6667, 0.3333, 0.3882], ["Ga", 0.8333, 0.6667, 0.3882], ["Ga", 0.8333, 0.1667, 0.3882], ["N", 0.1667, 0.6667, 0.3741], ["N", 0.3333, 1.0, 0.3741], ["N", 0.1667, 0.1667, 0.3741], ["N", 0.3333, 0.5, 0.3741], ["N", 0.5, 0.8333, 0.3741], ["N", 0.5, 0.3333, 0.3741], ["N", 0.6667, 0.6667, 0.3741], ["N", 0.8333, 1.0, 0.3741], ["N", 0.6667, 0.1667, 0.3741], ["N", 0.8333, 0.5, 0.3741], ["N", 0.0, 0.8333, 0.3741], ["N", 1.0, 0.3333, 0.3741], ["H", 0.3333, 1.0, 0.3517], ["H", 0.1667, 0.1667, 0.3517], ["H", 0.3333, 0.5, 0.3517], ["H", 0.5, 0.8333, 0.3517], ["H", 0.6667, 0.6667, 0.3517], ["H", 0.6667, 0.1667, 0.3517], ["H", 0.8333, 0.5, 0.3517], ["H", 0.0, 0.8333, 0.3517], ["H", 1.0, 0.3333, 0.3517], ["Ga", 0.0008, 0.4977, 0.0002], ["Ga", 0.1683, 0.8316, 0.9948], ["Ga", 0.9966, 0.9924, 0.9988], ["Ga", 0.1721, 0.3339, 0.9993], ["Ga", 0.3361, 0.6623, 0.0017], ["Ga", 0.3323, 0.164, 0.001], ["Ga", 0.5034, 0.4996, 0.002], ["Ga", 0.6681, 0.8316, 0.0005], ["Ga", 0.5012, 0.997, 0.9998], ["Ga", 0.6672, 0.3326, 0.9998], ["Ga", 0.8325, 0.6629, 0.0004], ["Ga", 0.8324, 0.1679, 0.9988], ["N", 0.169, 0.6676, 0.0121], ["N", 0.3322, 0.9947, 0.013], ["N", 0.1619, 0.1623, 0.0134], ["N", 0.3355, 0.4974, 0.0156], ["N", 0.5018, 0.8307, 0.0149], ["N", 0.4995, 0.3298, 0.0144], ["N", 0.6688, 0.6674, 0.0153], ["N", 0.8346, 0.0013, 0.0129], ["N", 0.665, 0.1654, 0.014], ["N", 0.8344, 0.4982, 0.0146], ["N", 0.0029, 0.8292, 0.013], ["N", 0.0036, 0.3315, 0.0135], ["Ga", 0.1668, 0.6678, 0.0561], ["Ga", 0.3326, 0.9981, 0.0562], ["Ga", 0.1655, 0.1662, 0.0565], ["Ga", 0.3334, 0.4994, 0.0577], ["Ga", 0.5007, 0.8333, 0.0573], ["Ga", 0.5002, 0.3326, 0.0572], ["Ga", 0.6672, 0.6672, 0.0575], ["Ga", 0.834, 0.0007, 0.0564], ["Ga", 0.6664, 0.1665, 0.0567], ["Ga", 0.8334, 0.4998, 0.0571], ["Ga", 0.0013, 0.8329, 0.0561], ["Ga", 0.0007, 0.333, 0.0565], ["N", 0.0, 0.5, 0.0711], ["N", 0.1667, 0.8333, 0.0711], ["N", 0.0, 0.0, 0.0711], ["N", 0.1667, 0.3333, 0.0711], ["N", 0.3333, 0.6667, 0.0711], ["N", 0.3333, 0.1667, 0.0711], ["N", 0.5, 0.5, 0.0711], ["N", 0.6667, 0.8333, 0.0711], ["N", 0.5, 0.0, 0.0711], ["N", 0.6667, 0.3333, 0.0711], ["N", 0.8333, 0.6667, 0.0711], ["N", 0.8333, 0.1667, 0.0711], ["Ga", 0.0, 0.5, 0.1141], ["Ga", 0.1667, 0.8333, 0.1141], ["Ga", 0.0, 0.0, 0.1141], ["Ga", 0.1667, 0.3333, 0.1141], ["Ga", 0.3333, 0.6667, 0.1141], ["Ga", 0.3333, 0.1667, 0.1141], ["Ga", 0.5, 0.5, 0.1141], ["Ga", 0.6667, 0.8333, 0.1141], ["Ga", 0.5, 0.0, 0.1141], ["Ga", 0.6667, 0.3333, 0.1141], ["Ga", 0.8333, 0.6667, 0.1141], ["Ga", 0.8333, 0.1667, 0.1141], ["N", 0.1667, 0.6667, 0.1282], ["N", 0.3333, 1.0, 0.1282], ["N", 0.1667, 0.1667, 0.1282], ["N", 0.3333, 0.5, 0.1282], ["N", 0.5, 0.8333, 0.1282], ["N", 0.5, 0.3333, 0.1282], ["N", 0.6667, 0.6667, 0.1282], ["N", 0.8333, 1.0, 0.1282], ["N", 0.6667, 0.1667, 0.1282], ["N", 0.8333, 0.5, 0.1282], ["N", 0.0, 0.8333, 0.1282], ["N", 1.0, 0.3333, 0.1282], ["Ga", 0.1667, 0.6667, 0.1712], ["Ga", 0.3333, 1.0, 0.1712], ["Ga", 0.1667, 0.1667, 0.1712], ["Ga", 0.3333, 0.5, 0.1712], ["Ga", 0.5, 0.8333, 0.1712], ["Ga", 0.5, 0.3333, 0.1712], ["Ga", 0.6667, 0.6667, 0.1712], ["Ga", 0.8333, 1.0, 0.1712], ["Ga", 0.6667, 0.1667, 0.1712], ["Ga", 0.8333, 0.5, 0.1712], ["Ga", 0.0, 0.8333, 0.1712], ["Ga", 1.0, 0.3333, 0.1712], ["N", 0.0, 0.5, 0.1852], ["N", 0.1667, 0.8333, 0.1852], ["N", 0.0, 0.0, 0.1852], ["N", 0.1667, 0.3333, 0.1852], ["N", 0.3333, 0.6667, 0.1852], ["N", 0.3333, 0.1667, 0.1852], ["N", 0.5, 0.5, 0.1852], ["N", 0.6667, 0.8333, 0.1852], ["N", 0.5, 0.0, 0.1852], ["N", 0.6667, 0.3333, 0.1852], ["N", 0.8333, 0.6667, 0.1852], ["N", 0.8333, 0.1667, 0.1852], ["Ga", 0.0, 0.5, 0.2282], ["Ga", 0.1667, 0.8333, 0.2282], ["Ga", 0.0, 0.0, 0.2282], ["Ga", 0.1667, 0.3333, 0.2282], ["Ga", 0.3333, 0.6667, 0.2282], ["Ga", 0.3333, 0.1667, 0.2282], ["Ga", 0.5, 0.5, 0.2282], ["Ga", 0.6667, 0.8333, 0.2282], ["Ga", 0.5, 0.0, 0.2282], ["Ga", 0.6667, 0.3333, 0.2282], ["Ga", 0.8333, 0.6667, 0.2282], ["Ga", 0.8333, 0.1667, 0.2282], ["N", 0.1667, 0.6667, 0.2423], ["N", 0.3333, 1.0, 0.2423], ["N", 0.1667, 0.1667, 0.2423], ["N", 0.3333, 0.5, 0.2423], ["N", 0.5, 0.8333, 0.2423], ["N", 0.5, 0.3333, 0.2423], ["N", 0.6667, 0.6667, 0.2423], ["N", 0.8333, 1.0, 0.2423], ["N", 0.6667, 0.1667, 0.2423], ["N", 0.8333, 0.5, 0.2423], ["N", 0.0, 0.8333, 0.2423], ["N", 1.0, 0.3333, 0.2423], ["H", 0.3333, 1.0, 0.2647], ["H", 0.1667, 0.1667, 0.2647], ["H", 0.3333, 0.5, 0.2647], ["H", 0.5, 0.8333, 0.2647], ["H", 0.6667, 0.6667, 0.2647], ["H", 0.6667, 0.1667, 0.2647], ["H", 0.8333, 0.5, 0.2647], ["H", 0.0, 0.8333, 0.2647], ["H", 1.0, 0.3333, 0.2647], ["O", 0.7837, 0.7797, 0.7059], ["O", 0.5238, 0.9968, 0.8186], ["O", 0.1497, 0.2217, 0.8095], ["O", 0.9671, 0.2975, 0.7892], ["O", 0.0191, 0.8203, 0.9], ["O", 0.2581, 0.6171, 0.858], ["Ti", 0.1546, 0.3734, 0.694], ["O", 0.4825, 0.2343, 0.8154], ["O", 0.2701, 0.4959, 0.9039], ["O", 0.788, 0.4498, 0.9116], ["Ti", 0.0648, 0.8808, 0.8571], ["O", 0.3038, 0.1438, 0.9615], ["Ti", 0.4376, 0.6859, 0.88], ["O", 0.5552, 0.8508, 0.8609], ["O", 0.9643, 0.8455, 0.821], ["Ti", 0.422, 0.3463, 0.6847], ["Ti", 0.5849, 0.0065, 0.7441], ["O", 0.6597, 0.7835, 0.6569], ["Ti", 0.1809, 0.1839, 0.8469], ["Ti", 0.3795, 0.662, 0.7381], ["Ti", 0.8134, 0.8262, 0.9356], ["O", 0.4176, 0.8396, 0.7559], ["O", 0.6074, 0.4065, 0.8614], ["O", 0.0698, 0.5879, 0.8004], ["O", 0.6761, 0.8342, 0.959], ["O", 0.2011, 0.885, 0.6564], ["O", 0.4449, 0.4743, 0.6536], ["O", 0.4921, 0.0464, 0.6565], ["O", 0.2278, 0.0367, 0.8365], ["Ti", 0.9287, 0.4176, 0.8119], ["O", 0.0684, 0.6091, 0.9013], ["O", 0.8004, 0.6563, 0.9605], ["O", 0.331, 0.1788, 0.656], ["O", 0.9566, 0.6655, 0.854], ["O", 0.0704, 0.8088, 0.7646], ["O", 0.3215, 0.2374, 0.7562], ["Ti", 0.3697, 0.4927, 0.938], ["Ti", 0.3825, 0.0404, 0.8149], ["Ti", 0.4895, 0.8135, 0.9409], ["O", 0.5107, 0.6246, 0.7544], ["O", 0.521, 0.5029, 0.9616], ["O", 0.9354, 0.9394, 0.6573], ["Ti", 0.6689, 0.1727, 0.6774], ["O", 0.6875, 0.3621, 0.9594], ["Ti", 0.1411, 0.6679, 0.8419], ["O", 0.0052, 0.4553, 0.8488], ["O", 0.5244, 0.6951, 0.9151], ["O", 0.2926, 0.99, 0.7161], ["Ti", 0.0565, 0.4496, 0.7542], ["Ti", 0.6813, 0.6196, 0.7308], ["O", 0.5805, 0.7788, 0.808], ["Ti", 0.7276, 0.3807, 0.7393], ["O", 0.6702, 0.3493, 0.6548], ["Ti", 0.3304, 0.0289, 0.6762], ["O", 0.8141, 0.6605, 0.6572], ["O", 0.4809, 0.2334, 0.7028], ["Ti", 0.6707, 0.5016, 0.9366], ["Si", 0.4853, 0.4292, 0.8759], ["O", 0.7743, 0.0271, 0.8235], ["O", 0.0318, 0.0317, 0.8667], ["Ti", 0.58, 0.6249, 0.7936], ["Ti", 0.9856, 0.1342, 0.8981], ["O", 0.2307, 0.3738, 0.9602], ["Ti", 0.1754, 0.0265, 0.9379], ["Ti", 0.8784, 0.1002, 0.7904], ["Ti", 0.8566, 0.352, 0.9393], ["O", 0.2745, 0.0056, 0.9083], ["Ti", 0.9082, 0.6248, 0.8929], ["O", 0.749, 0.3556, 0.8201], ["O", 0.1194, 0.15, 0.9198], ["O", 0.0908, 0.2795, 0.8667], ["O", 0.6269, 0.0423, 0.7062], ["O", 0.4074, 0.4727, 0.8022], ["O", 0.5068, 0.7697, 0.7101], ["O", 0.8764, 0.4333, 0.7625], ["O", 0.3689, 0.8005, 0.9096], ["O", 0.3409, 0.2969, 0.8645], ["O", 0.8379, 0.964, 0.9098], ["Si", 0.6197, 0.3817, 0.8264], ["O", 0.2208, 0.4386, 0.7598], ["O", 0.8054, 0.5573, 0.7147], ["O", 0.7893, 0.1594, 0.655], ["O", 0.2975, 0.5478, 0.7024], ["O", 0.1682, 0.8444, 0.9527], ["O", 0.5811, 0.1738, 0.7498], ["O", 0.9588, 0.305, 0.9081], ["O", 0.7403, 0.0454, 0.7633], ["O", 0.9878, 0.4867, 0.96], ["O", 0.7602, 0.6632, 0.9094], ["O", 0.3793, 0.6929, 0.6533], ["Ti", 0.3926, 0.1383, 0.7409], ["O", 0.9696, 0.5212, 0.6572], ["Ti", 0.8192, 0.4921, 0.6765], ["Ti", 0.4744, 0.6544, 0.6785], ["O", 0.3689, 0.6538, 0.9612], ["O", 0.6566, 0.5286, 0.8111], ["O", 0.5395, 0.5278, 0.7023], ["O", 0.2547, 0.8174, 0.8126], ["O", 0.018, 0.3596, 0.72], ["Ti", 0.2747, 0.3359, 0.7818], ["Si", 0.6057, 0.9132, 0.8282], ["Si", 0.8077, 0.7998, 0.6712], ["O", 0.9795, 0.945, 0.958], ["O", 0.2072, 0.83, 0.8654], ["O", 0.8184, 0.1983, 0.9596], ["O", 0.183, 0.6385, 0.7465], ["O", 0.7616, 0.7173, 0.7685], ["O", 0.2537, 0.2848, 0.7006], ["Ti", 0.2211, 0.7947, 0.7732], ["O", 0.4923, 0.4287, 0.9116], ["O", 0.6179, 0.4446, 0.7515], ["O", 0.961, 0.0112, 0.7745], ["O", 0.3341, 0.0091, 0.7757], ["Ti", 0.2099, 0.8179, 0.9103], ["Ti", 0.1036, 0.4395, 0.884], ["Ti", 0.9408, 0.84, 0.7827], ["O", 0.5027, 0.9587, 0.9606], ["O", 0.7738, 0.3298, 0.7016], ["O", 0.4916, 0.57, 0.8634], ["O", 0.1255, 0.3537, 0.6558]]}, "structure_after_r2scan": {"lattice_angstrom": [[9.567, 5.524, 0.0], [-9.567, 5.524, 0.0], [0.0, 0.0, 45.518]], "sites_fractional": [["Ga", 0.9959, 0.5008, 0.6174], ["Ga", 0.1656, 0.8365, 0.6173], ["Ga", 0.9904, 0.9933, 0.6188], ["Ga", 0.1598, 0.3353, 0.6174], ["Ga", 0.3322, 0.6682, 0.6152], ["Ga", 0.3286, 0.1683, 0.6156], ["Ga", 0.4912, 0.4974, 0.6146], ["Ga", 0.662, 0.8302, 0.6168], ["Ga", 0.4966, 0.0047, 0.6164], ["Ga", 0.6625, 0.3349, 0.6147], ["Ga", 0.829, 0.6646, 0.6153], ["Ga", 0.8272, 0.1667, 0.6163], ["N", 0.164, 0.6682, 0.6035], ["N", 0.3304, 0.0022, 0.6018], ["N", 0.1572, 0.1642, 0.6043], ["N", 0.3252, 0.4986, 0.6012], ["N", 0.5008, 0.8393, 0.6027], ["N", 0.4952, 0.333, 0.6015], ["N", 0.6616, 0.6642, 0.6018], ["N", 0.8281, 0.9991, 0.6032], ["N", 0.6621, 0.1683, 0.6016], ["N", 0.8306, 0.5007, 0.6017], ["N", 0.9975, 0.8319, 0.6027], ["N", 0.9931, 0.334, 0.6026], ["Ga", 0.166, 0.6669, 0.56], ["Ga", 0.3332, 0.0002, 0.5593], ["Ga", 0.1647, 0.1662, 0.5603], ["Ga", 0.3318, 0.4995, 0.559], ["Ga", 0.5009, 0.8348, 0.5595], ["Ga", 0.4995, 0.3332, 0.5589], ["Ga", 0.6662, 0.6664, 0.5591], ["Ga", 0.8329, 0.9999, 0.56], ["Ga", 0.6661, 0.1666, 0.5591], ["Ga", 0.8335, 0.5003, 0.5591], ["Ga", 0.0002, 0.8336, 0.5598], ["Ga", 0.9991, 0.3337, 0.5598], ["N", 0.0, 0.5, 0.5453], ["N", 0.1667, 0.8333, 0.5453], ["N", 0.0, 0.0, 0.5453], ["N", 0.1667, 0.3333, 0.5453], ["N", 0.3333, 0.6667, 0.5453], ["N", 0.3333, 0.1667, 0.5453], ["N", 0.5, 0.5, 0.5453], ["N", 0.6667, 0.8333, 0.5453], ["N", 0.5, 0.0, 0.5453], ["N", 0.6667, 0.3333, 0.5453], ["N", 0.8333, 0.6667, 0.5453], ["N", 0.8333, 0.1667, 0.5453], ["Ga", 0.0, 0.5, 0.5023], ["Ga", 0.1667, 0.8333, 0.5023], ["Ga", 0.0, 0.0, 0.5023], ["Ga", 0.1667, 0.3333, 0.5023], ["Ga", 0.3333, 0.6667, 0.5023], ["Ga", 0.3333, 0.1667, 0.5023], ["Ga", 0.5, 0.5, 0.5023], ["Ga", 0.6667, 0.8333, 0.5023], ["Ga", 0.5, 0.0, 0.5023], ["Ga", 0.6667, 0.3333, 0.5023], ["Ga", 0.8333, 0.6667, 0.5023], ["Ga", 0.8333, 0.1667, 0.5023], ["N", 0.1667, 0.6667, 0.4882], ["N", 0.3333, 1.0, 0.4882], ["N", 0.1667, 0.1667, 0.4882], ["N", 0.3333, 0.5, 0.4882], ["N", 0.5, 0.8333, 0.4882], ["N", 0.5, 0.3333, 0.4882], ["N", 0.6667, 0.6667, 0.4882], ["N", 0.8333, 1.0, 0.4882], ["N", 0.6667, 0.1667, 0.4882], ["N", 0.8333, 0.5, 0.4882], ["N", 0.0, 0.8333, 0.4882], ["N", 1.0, 0.3333, 0.4882], ["Ga", 0.1667, 0.6667, 0.4452], ["Ga", 0.3333, 1.0, 0.4452], ["Ga", 0.1667, 0.1667, 0.4452], ["Ga", 0.3333, 0.5, 0.4452], ["Ga", 0.5, 0.8333, 0.4452], ["Ga", 0.5, 0.3333, 0.4452], ["Ga", 0.6667, 0.6667, 0.4452], ["Ga", 0.8333, 1.0, 0.4452], ["Ga", 0.6667, 0.1667, 0.4452], ["Ga", 0.8333, 0.5, 0.4452], ["Ga", 0.0, 0.8333, 0.4452], ["Ga", 1.0, 0.3333, 0.4452], ["N", 0.0, 0.5, 0.4312], ["N", 0.1667, 0.8333, 0.4312], ["N", 0.0, 0.0, 0.4312], ["N", 0.1667, 0.3333, 0.4312], ["N", 0.3333, 0.6667, 0.4312], ["N", 0.3333, 0.1667, 0.4312], ["N", 0.5, 0.5, 0.4312], ["N", 0.6667, 0.8333, 0.4312], ["N", 0.5, 0.0, 0.4312], ["N", 0.6667, 0.3333, 0.4312], ["N", 0.8333, 0.6667, 0.4312], ["N", 0.8333, 0.1667, 0.4312], ["Ga", 0.0, 0.5, 0.3882], ["Ga", 0.1667, 0.8333, 0.3882], ["Ga", 0.0, 0.0, 0.3882], ["Ga", 0.1667, 0.3333, 0.3882], ["Ga", 0.3333, 0.6667, 0.3882], ["Ga", 0.3333, 0.1667, 0.3882], ["Ga", 0.5, 0.5, 0.3882], ["Ga", 0.6667, 0.8333, 0.3882], ["Ga", 0.5, 0.0, 0.3882], ["Ga", 0.6667, 0.3333, 0.3882], ["Ga", 0.8333, 0.6667, 0.3882], ["Ga", 0.8333, 0.1667, 0.3882], ["N", 0.1667, 0.6667, 0.3741], ["N", 0.3333, 1.0, 0.3741], ["N", 0.1667, 0.1667, 0.3741], ["N", 0.3333, 0.5, 0.3741], ["N", 0.5, 0.8333, 0.3741], ["N", 0.5, 0.3333, 0.3741], ["N", 0.6667, 0.6667, 0.3741], ["N", 0.8333, 1.0, 0.3741], ["N", 0.6667, 0.1667, 0.3741], ["N", 0.8333, 0.5, 0.3741], ["N", 0.0, 0.8333, 0.3741], ["N", 1.0, 0.3333, 0.3741], ["H", 0.3333, 1.0, 0.3517], ["H", 0.1667, 0.1667, 0.3517], ["H", 0.3333, 0.5, 0.3517], ["H", 0.5, 0.8333, 0.3517], ["H", 0.6667, 0.6667, 0.3517], ["H", 0.6667, 0.1667, 0.3517], ["H", 0.8333, 0.5, 0.3517], ["H", 0.0, 0.8333, 0.3517], ["H", 1.0, 0.3333, 0.3517], ["Ga", 0.0044, 0.4997, 0.0005], ["Ga", 0.1719, 0.8334, 0.9953], ["Ga", 0.001, 0.9947, 0.9989], ["Ga", 0.1767, 0.3367, 0.9993], ["Ga", 0.3408, 0.6649, 0.0017], ["Ga", 0.3362, 0.1658, 0.0014], ["Ga", 0.5075, 0.5018, 0.0023], ["Ga", 0.6724, 0.8341, 0.0009], ["Ga", 0.5047, 0.9989, 0.0001], ["Ga", 0.6713, 0.3348, 0.9996], ["Ga", 0.8362, 0.6654, 0.001], ["Ga", 0.8364, 0.1703, 0.9989], ["N", 0.1732, 0.6694, 0.0122], ["N", 0.3356, 0.9963, 0.0132], ["N", 0.1659, 0.1645, 0.0134], ["N", 0.3398, 0.4999, 0.0157], ["N", 0.5058, 0.8328, 0.0151], ["N", 0.5037, 0.3319, 0.0144], ["N", 0.6724, 0.6697, 0.0155], ["N", 0.839, 0.0037, 0.013], ["N", 0.6688, 0.1676, 0.0139], ["N", 0.8381, 0.5002, 0.0147], ["N", 0.0069, 0.8315, 0.0133], ["N", 0.0078, 0.3338, 0.0135], ["Ga", 0.1674, 0.6681, 0.0561], ["Ga", 0.333, 0.9983, 0.0563], ["Ga", 0.1657, 0.1664, 0.0565], ["Ga", 0.3337, 0.4997, 0.0577], ["Ga", 0.501, 0.8335, 0.0574], ["Ga", 0.5007, 0.3329, 0.0572], ["Ga", 0.6675, 0.6675, 0.0577], ["Ga", 0.8345, 0.0011, 0.0564], ["Ga", 0.6667, 0.1669, 0.0567], ["Ga", 0.8336, 0.5, 0.0571], ["Ga", 0.0017, 0.8332, 0.0563], ["Ga", 0.0011, 0.3331, 0.0565], ["N", 0.0, 0.5, 0.0711], ["N", 0.1667, 0.8333, 0.0711], ["N", 0.0, 0.0, 0.0711], ["N", 0.1667, 0.3333, 0.0711], ["N", 0.3333, 0.6667, 0.0711], ["N", 0.3333, 0.1667, 0.0711], ["N", 0.5, 0.5, 0.0711], ["N", 0.6667, 0.8333, 0.0711], ["N", 0.5, 0.0, 0.0711], ["N", 0.6667, 0.3333, 0.0711], ["N", 0.8333, 0.6667, 0.0711], ["N", 0.8333, 0.1667, 0.0711], ["Ga", 0.0, 0.5, 0.1141], ["Ga", 0.1667, 0.8333, 0.1141], ["Ga", 0.0, 0.0, 0.1141], ["Ga", 0.1667, 0.3333, 0.1141], ["Ga", 0.3333, 0.6667, 0.1141], ["Ga", 0.3333, 0.1667, 0.1141], ["Ga", 0.5, 0.5, 0.1141], ["Ga", 0.6667, 0.8333, 0.1141], ["Ga", 0.5, 0.0, 0.1141], ["Ga", 0.6667, 0.3333, 0.1141], ["Ga", 0.8333, 0.6667, 0.1141], ["Ga", 0.8333, 0.1667, 0.1141], ["N", 0.1667, 0.6667, 0.1282], ["N", 0.3333, 1.0, 0.1282], ["N", 0.1667, 0.1667, 0.1282], ["N", 0.3333, 0.5, 0.1282], ["N", 0.5, 0.8333, 0.1282], ["N", 0.5, 0.3333, 0.1282], ["N", 0.6667, 0.6667, 0.1282], ["N", 0.8333, 1.0, 0.1282], ["N", 0.6667, 0.1667, 0.1282], ["N", 0.8333, 0.5, 0.1282], ["N", 0.0, 0.8333, 0.1282], ["N", 1.0, 0.3333, 0.1282], ["Ga", 0.1667, 0.6667, 0.1712], ["Ga", 0.3333, 1.0, 0.1712], ["Ga", 0.1667, 0.1667, 0.1712], ["Ga", 0.3333, 0.5, 0.1712], ["Ga", 0.5, 0.8333, 0.1712], ["Ga", 0.5, 0.3333, 0.1712], ["Ga", 0.6667, 0.6667, 0.1712], ["Ga", 0.8333, 1.0, 0.1712], ["Ga", 0.6667, 0.1667, 0.1712], ["Ga", 0.8333, 0.5, 0.1712], ["Ga", 0.0, 0.8333, 0.1712], ["Ga", 1.0, 0.3333, 0.1712], ["N", 0.0, 0.5, 0.1852], ["N", 0.1667, 0.8333, 0.1852], ["N", 0.0, 0.0, 0.1852], ["N", 0.1667, 0.3333, 0.1852], ["N", 0.3333, 0.6667, 0.1852], ["N", 0.3333, 0.1667, 0.1852], ["N", 0.5, 0.5, 0.1852], ["N", 0.6667, 0.8333, 0.1852], ["N", 0.5, 0.0, 0.1852], ["N", 0.6667, 0.3333, 0.1852], ["N", 0.8333, 0.6667, 0.1852], ["N", 0.8333, 0.1667, 0.1852], ["Ga", 0.0, 0.5, 0.2282], ["Ga", 0.1667, 0.8333, 0.2282], ["Ga", 0.0, 0.0, 0.2282], ["Ga", 0.1667, 0.3333, 0.2282], ["Ga", 0.3333, 0.6667, 0.2282], ["Ga", 0.3333, 0.1667, 0.2282], ["Ga", 0.5, 0.5, 0.2282], ["Ga", 0.6667, 0.8333, 0.2282], ["Ga", 0.5, 0.0, 0.2282], ["Ga", 0.6667, 0.3333, 0.2282], ["Ga", 0.8333, 0.6667, 0.2282], ["Ga", 0.8333, 0.1667, 0.2282], ["N", 0.1667, 0.6667, 0.2423], ["N", 0.3333, 1.0, 0.2423], ["N", 0.1667, 0.1667, 0.2423], ["N", 0.3333, 0.5, 0.2423], ["N", 0.5, 0.8333, 0.2423], ["N", 0.5, 0.3333, 0.2423], ["N", 0.6667, 0.6667, 0.2423], ["N", 0.8333, 1.0, 0.2423], ["N", 0.6667, 0.1667, 0.2423], ["N", 0.8333, 0.5, 0.2423], ["N", 0.0, 0.8333, 0.2423], ["N", 1.0, 0.3333, 0.2423], ["H", 0.3333, 1.0, 0.2647], ["H", 0.1667, 0.1667, 0.2647], ["H", 0.3333, 0.5, 0.2647], ["H", 0.5, 0.8333, 0.2647], ["H", 0.6667, 0.6667, 0.2647], ["H", 0.6667, 0.1667, 0.2647], ["H", 0.8333, 0.5, 0.2647], ["H", 0.0, 0.8333, 0.2647], ["H", 1.0, 0.3333, 0.2647], ["O", 0.7933, 0.782, 0.7061], ["O", 0.5401, 0.0002, 0.8192], ["O", 0.1704, 0.2324, 0.8105], ["O", 0.9855, 0.305, 0.7902], ["O", 0.0358, 0.8258, 0.8999], ["O", 0.278, 0.6252, 0.8581], ["Ti", 0.1639, 0.3694, 0.6948], ["O", 0.4999, 0.2404, 0.816], ["O", 0.2856, 0.5021, 0.9042], ["O", 0.8036, 0.4588, 0.9123], ["Ti", 0.082, 0.8873, 0.8566], ["O", 0.3121, 0.1461, 0.9619], ["Ti", 0.4546, 0.6908, 0.8803], ["O", 0.5749, 0.8574, 0.8619], ["O", 0.9789, 0.8532, 0.821], ["Ti", 0.4337, 0.3473, 0.6849], ["Ti", 0.5938, 0.0165, 0.7469], ["O", 0.6636, 0.7826, 0.6572], ["Ti", 0.1983, 0.1904, 0.8477], ["Ti", 0.3927, 0.6647, 0.7387], ["Ti", 0.8216, 0.8299, 0.9359], ["O", 0.4331, 0.8415, 0.7568], ["O", 0.6237, 0.4103, 0.862], ["O", 0.0885, 0.5938, 0.8], ["O", 0.6854, 0.8398, 0.9595], ["O", 0.1992, 0.8801, 0.6569], ["O", 0.452, 0.476, 0.6541], ["O", 0.4935, 0.0426, 0.6573], ["O", 0.2447, 0.0424, 0.8366], ["Ti", 0.9468, 0.4251, 0.8125], ["O", 0.0838, 0.6147, 0.9016], ["O", 0.8084, 0.6614, 0.9611], ["O", 0.3372, 0.1772, 0.6565], ["O", 0.9758, 0.6719, 0.8538], ["O", 0.0865, 0.8181, 0.7652], ["O", 0.3376, 0.2448, 0.7575], ["Ti", 0.3816, 0.4983, 0.9389], ["Ti", 0.4, 0.0462, 0.8151], ["Ti", 0.5018, 0.8184, 0.9411], ["O", 0.5264, 0.6291, 0.7551], ["O", 0.5305, 0.5065, 0.9621], ["O", 0.94, 0.9386, 0.6574], ["Ti", 0.6693, 0.1708, 0.6789], ["O", 0.6968, 0.3664, 0.9595], ["Ti", 0.162, 0.6761, 0.8418], ["O", 0.0248, 0.4632, 0.8491], ["O", 0.5391, 0.6991, 0.9159], ["O", 0.2996, 0.9956, 0.7163], ["Ti", 0.0735, 0.4584, 0.7549], ["Ti", 0.6896, 0.624, 0.7312], ["O", 0.5999, 0.7847, 0.8089], ["Ti", 0.7433, 0.3901, 0.7398], ["O", 0.6699, 0.3483, 0.6557], ["Ti", 0.33, 0.0237, 0.6762], ["O", 0.8169, 0.6588, 0.6573], ["O", 0.4954, 0.2384, 0.7037], ["Ti", 0.684, 0.5072, 0.9368], ["Si", 0.502, 0.4333, 0.8765], ["O", 0.7924, 0.0339, 0.8248], ["O", 0.0495, 0.0365, 0.8673], ["Ti", 0.6005, 0.6309, 0.7942], ["Ti", 0.9988, 0.1385, 0.8983], ["O", 0.2406, 0.3787, 0.9606], ["Ti", 0.1852, 0.0282, 0.9382], ["Ti", 0.8922, 0.108, 0.7911], ["Ti", 0.8677, 0.3561, 0.9392], ["O", 0.2878, 0.0098, 0.9092], ["Ti", 0.925, 0.6319, 0.8929], ["O", 0.7664, 0.3589, 0.8214], ["O", 0.1295, 0.154, 0.9207], ["O", 0.107, 0.2845, 0.8673], ["O", 0.6274, 0.0434, 0.7085], ["O", 0.428, 0.4789, 0.8036], ["O", 0.5158, 0.7653, 0.71], ["O", 0.8919, 0.4385, 0.763], ["O", 0.3822, 0.8032, 0.9097], ["O", 0.3568, 0.2986, 0.8664], ["O", 0.8504, 0.9699, 0.9102], ["Si", 0.6378, 0.3867, 0.827], ["O", 0.2418, 0.456, 0.762], ["O", 0.8149, 0.5594, 0.7148], ["O", 0.7889, 0.1579, 0.6559], ["O", 0.3057, 0.5438, 0.7032], ["O", 0.1771, 0.8472, 0.9532], ["O", 0.5938, 0.1857, 0.7512], ["O", 0.9745, 0.3122, 0.9085], ["O", 0.7518, 0.0544, 0.7649], ["O", 0.9965, 0.4905, 0.9603], ["O", 0.7767, 0.6709, 0.9097], ["O", 0.3794, 0.6903, 0.6538], ["Ti", 0.4051, 0.1457, 0.741], ["O", 0.9727, 0.5179, 0.6574], ["Ti", 0.8232, 0.4894, 0.6769], ["Ti", 0.4762, 0.6496, 0.6782], ["O", 0.3801, 0.6582, 0.9615], ["O", 0.6775, 0.5352, 0.8121], ["O", 0.5476, 0.5262, 0.703], ["O", 0.2705, 0.8251, 0.8127], ["O", 0.0329, 0.3585, 0.7219], ["Ti", 0.2933, 0.347, 0.7828], ["Si", 0.6238, 0.9185, 0.8291], ["Si", 0.8124, 0.799, 0.6712], ["O", 0.988, 0.9477, 0.9583], ["O", 0.2247, 0.836, 0.8658], ["O", 0.8259, 0.2018, 0.9597], ["O", 0.1967, 0.6465, 0.7459], ["O", 0.7777, 0.7252, 0.7688], ["O", 0.2664, 0.2844, 0.7019], ["Ti", 0.2354, 0.8001, 0.7732], ["O", 0.5101, 0.4348, 0.9122], ["O", 0.6349, 0.4552, 0.7531], ["O", 0.9778, 0.0224, 0.7752], ["O", 0.354, 0.0144, 0.7755], ["Ti", 0.2239, 0.822, 0.9106], ["Ti", 0.119, 0.4445, 0.8844], ["Ti", 0.9562, 0.8498, 0.7826], ["O", 0.5084, 0.9596, 0.9611], ["O", 0.7826, 0.3307, 0.702], ["O", 0.5076, 0.5735, 0.8639], ["O", 0.1313, 0.3484, 0.6566]]}, "definitions": "The barrier for holes is the channel's valence edge less the insulator's, and that for electrons is the insulator's conduction edge less the channel's. By our own rule, the glass's valence edge passes over one filled level for every 20 anions, which in oxides usually puts it 0.2 to 0.7 eV under the highest, and with nitrogen can put it further. Its conduction edge passes over up to as many empty levels that are spread over fewer than ten atoms.", "run_times": ["r²SCAN and HSE06 on the channel's crystal (4 atoms): 11 s on 16 vCPUs (Intel Xeon).", "melt, quench and vibrations of the glass with PET-MAD, 6 runs (108 atoms): 3,238 to 3,544 s each on 4 vCPUs (AMD EPYC).", "r²SCAN relaxation of the glass in the DFT code, 6 runs (108 atoms): 211 to 749 s each on 16 vCPUs (AMD EPYC, Intel Xeon).", "levels of the glass in the DFT code, once with HSE06 and twice with dielectric-dependent PBE0, 6 runs (108 atoms): 334 to 877 s each on 16 vCPUs (AMD EPYC, Intel Xeon).", "melt and quench of the insulator on the channel with PET-MAD, 10 runs (288 atoms): 1,422 to 3,079 s each on 16 vCPUs (AMD EPYC, Intel Xeon).", "r²SCAN relaxation of the stack in the DFT code, 10 runs (378 atoms): 471 to 1,401 s each on 16 vCPUs (AMD EPYC, Intel Xeon)."]}